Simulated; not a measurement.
{"formula": "Cu2CdSnSe2S2", "space_group": "Fmm2", "property": "point defect", "of": {"defect": "Sb on Sn's site"}, "method": {"name": "HSE06 supercell at one k-point, with the atoms held where r²SCAN left them after a search in PBEsol, and corrected for its size", "program": "VASP 6.6.1, with our DFT code for the band gap and the permittivities, our DFT code for the step to the valence-band top, and pydefect 0.10.1 for the correction", "known_error": "Twenty donors' levels were 0.13 eV from measured ones on average, but the eight deeper than 0.1 eV were 0.3 off and the worst 1.2. Any check of this hybrid's levels against measurement, here or in the notes, used r²SCAN's step from the supercell's highest filled level to the valence-band top. None was repeated with the hybrid's own step, which is used here. That step is calculated in our DFT code, and is taken to be the same in VASP."}, "notes": ["Only the nearest neighbours are listed, so longer bonds may be left out.", "The remaining notes are on the crystal's structure and ground state.", "r²SCAN puts Cu's and Ag's filled d levels too high, so such a compound's gap is typically 0.6 to 1.1 eV too narrow, and can close."], "caution": "Some of these results are doubtful; see the notes after them.", "values": {"host_band_gap_eV": 0.86, "stable_charges": [1, 0], "transition_levels": [{"charges": "+1/0", "above_valence_band_eV": 0.59, "below_conduction_band_eV": 0.27}]}, "structure": {"cell": {"a": 8.08, "b": 8.071, "c": 11.194}, "sites": [["Cu", "8b", 0.25, 0.25, 0], ["Cd", "4a", 0, 0, 0.2282], ["Sn", "4a", 0, 0, 0.7345], ["Se", "8d", 0.2464, 0, 0.8776], ["S", "8c", 0, 0.2393, 0.5976]], "relaxed_in": "r²SCAN", "starting_structure": "a calculated one from the Open Quantum Materials Database"}, "ground_state": {"method": "r²SCAN", "program": "our DFT code", "energy_above_hull_meV_per_atom": 20, "magnetic_order": "none"}, "notes_on_the_results": {"notes": ["Charges from +1 to −1 were calculated, in a supercell of 48 atoms whose images lie 10.6 Å apart. There, at one mean-value k-point, away from Γ, VASP relaxed eleven defect structures with PBEsol, and then, with r²SCAN, the best at each charge that the defect held. A relaxation stops, often at its first step in the second functional, once it is predicted to gain under 4 meV more in the first or 8 meV in the second, and that gain is counted. One that runs out of steps may have up to 50 meV left. The size correction (after Kumagai and Oba) uses a static permittivity of 12.5 to 12.8 by axis, from our DFT code's perturbation theory with r²SCAN. That functional gives this crystal a direct gap of only 0.19 eV, so the permittivity is a rough one, from a coarse k-mesh that avoids the points of high symmetry.", "VASP then ran HSE06 on three of the defect's structures and on the perfect cell, with the atoms held. Those are the states that were stable in r²SCAN or might become so, and the hybrid hasn't tested any other charge. The valence-band top is the perfect cell's highest level, moved by HSE06's own step from its k-point to the true top, and the gap of 0.9 eV is HSE06's by our DFT code. These values leave out spin–orbit coupling, which narrows the ground state's gap by 0.02 eV. The step from the perfect cell's highest filled level to the valence-band top is 0.16 eV, by two HSE06 runs in our DFT code on r²SCAN's structures: the perfect supercell at its one k-point, and the crystal's own cell on a k-mesh. Having only one k-point shifts that level, usually downwards through the exact exchange, and counting the step from it cancels that error.", "As the Fermi level rises through the gap, the defect's charge goes from +1 to 0. (+1/0) lies 0.59 eV above the valence-band top and 0.27 eV below the conduction-band bottom. No negative state was found to be stable in the gap (though the crossing (0/−1) lies only 0.14 eV inside the conduction band).", "Counting from the valence-band top, the study from r²SCAN's energies, in the same gap, has (+1/0) at 0.65 eV.", "At a charge of +1, it has 2 S at 2.49 Å and 2 Se at 2.58 Å, where Sn had 2 S at 2.47 Å and 2 Se at 2.56 Å. At a charge of 0, with one unpaired electron and 74% of the atoms' spin on two S, two Se and one Sb, it has 2 S at 2.57 Å and 2 Se at 2.63 Å, where Sn had 2 S at 2.47 Å and 2 Se at 2.56 Å.", "Not every starting structure settled in the search for a distortion that traps an electron at a charge of +1, so a lower state at a charge of 0 may have been missed."]}, "run_times": {"this_property": ["Our DFT code, r²SCAN single point (8 atoms, 4×4×4 k-mesh): 8 s on 4 vCPUs (AMD EPYC).", "Our DFT code, HSE06 single point with band energies, 2 runs (8 atoms, 75 k-points): 71 s (bands at 2 k-points) and 96 s (bands at 4 k-points) on 16 vCPUs (AMD EPYC).", "Our DFT code, HSE06 single point (8 atoms, 75 k-points): 55 s on 16 vCPUs (AMD EPYC).", "Our DFT code, r²SCAN single point with band energies (8 atoms, 5×5×5 k-mesh, bands at 4 k-points): 13 s on 4 vCPUs (AMD EPYC).", "Our DFT code, r²SCAN DFPT permittivity and Born charges with their ground state (8 atoms, 4×4×4 k-mesh): 3.3 min on 16 vCPUs (AMD EPYC).", "Our DFT code, r²SCAN DFPT Γ-point phonons with their ground state (8 atoms, 4×4×4 k-mesh): 11 min on 16 vCPUs (AMD EPYC).", "pydefect, finite-size charge corrections, 12 runs: 2 to 3 s each on 4 vCPUs, summing to 30 s.", "Our DFT code, HSE06 single point of the perfect supercell for the step to the valence-band top (48 atoms, 1 k-point): 45 s on 16 vCPUs (Intel Xeon).", "Our DFT code, HSE06 single point with band edges for the step to the valence-band top (8 atoms, 125 k-points): 53 s on 16 vCPUs (Intel Xeon).", "Its runs, timed or not, include those on the perfect crystal, and the semilocal search for the defect's structures."]}}